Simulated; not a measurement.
{"formula": "Co23B6", "space_group": "Fm-3m", "property": "vacancy", "of": {"defect": "B vacancy", "charge": 0}, "method": {"name": "r²SCAN supercell, relaxed in a fixed cell", "program": "dft", "known_error": "In 25 pure metals the vacancy's energy was 0.3 eV from the measured one on average and up to 1.1 eV off; no alloy or metallic compound was checked, and of magnetic compounds only two oxides, whose O vacancies were 0.3 and 0.9 eV too high."}, "notes": ["It is in a ferromagnetic supercell of 116 atoms that repeats every 10.4 Å.", "In the compound the chemical potential of B is at most its element's, and wherever it is lower, the vacancy costs less by as much.", "The remaining notes are on the crystal's structure and ground state.", "r²SCAN puts the magnetic metals Cr, Fe and Co too low in energy beside many of their compounds, so one that has been made can seem unstable, most of all where that element is among its competing phases.", "r²SCAN can give a metal moments that are too large, or that the real one lacks, and can choose the wrong order."], "structure": {"cell": {"a": 10.373}, "sites": [["Co", "4a", 0, 0, 0], ["Co", "8c", 0.25, 0.25, 0.25], ["Co", "32f", 0.3798, 0.3798, 0.3798], ["Co", "48h", 0, 0.1706, 0.1706], ["B", "24e", 0.2759, 0, 0]], "relaxed_in": "r²SCAN", "starting_structure": "a measured one from the Crystallography Open Database"}, "values": {"formation_energy_with_its_atom_put_in_its_element_eV": 1.44, "the_same_with_no_atom_moved_eV": 1.67, "element_as": "α-rhombohedral B (space group R-3m)", "change_of_net_moment_muB": 2.4}, "ground_state": {"method": "r²SCAN", "program": "dft", "energy_above_hull_meV_per_atom": 34, "magnetic_order": "ferromagnetic"}, "notes_on_the_results": {"notes": ["Relaxing moves the nearest atoms: 8 Co by 0.07 Å inwards.", "A learned potential (PET-OMat) gave DFT its first guess, and found no other low minimum by pushing the atoms around this vacancy."]}, "run_times": {"this_property": ["Choice of a supercell: 1 s on 16 vCPUs (AMD EPYC).", "The learned potential PET-OMat, relaxations of a supercell with a vacancy (115 atoms, 1 defect position): 64 s on 16 vCPUs (AMD EPYC).", "r²SCAN relaxation in a fixed cell, 2 runs (3×3×3 k-mesh, spin-polarised, 4 steps): 4.7 min (115 atoms) and 6.1 min (116 atoms) on 16 vCPUs (AMD EPYC).", "r²SCAN single point, 2 runs (spin-polarised): 36 s (29 atoms, 8×8×8 k-mesh) and 4.6 min (115 atoms, 3×3×3 k-mesh) on 16 vCPUs (AMD EPYC).", "r²SCAN single point (29 atoms, 108 k-points, spin-polarised): 38 s on 4 vCPUs (AMD EPYC).", "r²SCAN single point (115 atoms, 128 k-points, spin-polarised): 9.1 min on 32 vCPUs (AMD EPYC).", "Together these used 9.5 vCPU-hours.", "Its runs, timed or not, include those on the perfect crystal, but not any shared ones behind its element's energy."]}}